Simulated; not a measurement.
{"formula": "PuS2O9", "space_group": "P-1", "property": "relaxed structure and formation energy", "method": {"name": "r²SCAN", "program": "dft", "known_error": "On compounds of Pa to Cm in our tests, with or without rVV10, it missed over 50 measured formation enthalpies by 0.07 to 0.08 eV per atom and 147 volumes by 2.2% on average."}, "notes": ["A learned potential took the relaxation's first steps, and DFT finished it. No distortion of lower symmetry was looked for, except any that an order of spins or orbitals brings, so the crystal may be unstable against one.", "The values with spin–orbit coupling rest on a further run, with no atom moved and the spins started along c. All the others leave it out. With Pa to Cm we haven't tested the coupling's effect on the formation energy against measurement, and it can differ much between functionals and between programs.", "The hull is built from a list of measured and predicted phases of these elements, in the same method. Most of those were relaxed by a learned potential and then loosely by DFT, which in a few left the potential's cell as it was.", "In our tests the cohesive energies of Th to Cm missed by up to 1 eV per atom.", "The density takes Pu's mass number as 244.", "A label such as S1 counts that element's sites, in the structure's order.", "Our list of phases has no other structure of this formula, so none was compared.", "A partly filled 5f shell has several states in r²SCAN, and a calculation can end in one that is up to 0.1 eV per atom above the lowest, with another gap and another ranking of the magnetic orders.", "The moments on plutonium are the spins alone, without the orbital moment, which opposes the spin and is usually as large or larger. The real moments on plutonium, and their order, may be quite different, or they may vanish.", "Plutonium has no stable isotope, so this crystal is radioactive.", "r²SCAN can choose the wrong magnetic order, or give one to a crystal that really has none."], "caution": "Some of these results are doubtful; see the notes after them.", "values": {"formation_energy_eV_per_atom": -1.813, "energy_above_hull_meV_per_atom": 0, "cohesive_energy_eV_per_atom": 4.71, "band_gap_eV": 1.8, "gap_is_direct": true, "least_direct_gap_eV": 1.8, "density_g_per_cm3": 4.44, "volume_Å3_per_atom": 14.09, "magnetic_order": "antiferromagnetic", "kind_of_order_is_decided_in_this_method": false, "net_moment_μB_per_formula_unit": 0.0, "formation_energy_with_spin_orbit_eV_per_atom": -1.831, "band_gap_with_spin_orbit_eV": 1.75, "dimensions_of_bonding": 3, "is_polar": false, "nearest_neighbours_Å": {"S–O": 1.42, "Pu–O": 1.72}, "neighbours": {"Pu": "7 O (2 at 1.72 and 5 at 2.40 to 2.44 Å, the nearest two 180° apart) [distorted PuO₇ pentagonal bipyramid]", "S1": "4 O (1 at 1.44, 2 at 1.45 and 1 at 1.61 Å)", "S2": "4 O (3 at 1.42 to 1.46 and 1 at 1.68 Å)", "O1 and O9": "1 Pu at 1.72 Å", "O2, O3, O4, O6 and O8": "1 S at 1.44 to 1.46 Å and 1 Pu at 2.40 to 2.44 Å", "O5": "2 S at 1.61 and 1.68 Å (122° apart)", "O7": "1 S at 1.42 Å"}, "lowest_mixture_of_other_formulas": [{"formula": "Pu(SO4)2", "space_group": "R3", "share_of_atoms": 0.917, "formation_energy_eV_per_atom": -1.941, "structure_is_by_analogy": true}, {"formula": "O2", "space_group": "C2/m", "share_of_atoms": 0.083, "formation_energy_eV_per_atom": -0.028, "structure_is_from": "the Materials Project"}], "energy_above_that_mixture_meV_per_atom": -31}, "structure": {"cell": {"a": 6.513, "b": 6.852, "c": 7.986, "alpha": 87.35, "beta": 78.83, "gamma": 75.33}, "sites": [["Pu", "2i", 0.2031, 0.1998, 0.2533], ["S", "2i", 0.0193, 0.7485, 0.1497], ["S", "2i", 0.3952, 0.2585, 0.6454], ["O", "2i", 0.032, 0.7944, 0.6027], ["O", "2i", 0.0169, 0.2899, 0.0176], ["O", "2i", 0.0967, 0.5656, 0.2417], ["O", "2i", 0.1466, 0.8941, 0.1451], ["O", "2i", 0.2091, 0.1362, 0.7395], ["O", "2i", 0.333, 0.3214, 0.4818], ["O", "2i", 0.386, 0.4169, 0.7572], ["O", "2i", 0.4129, 0.9087, 0.3757], ["O", "2i", 0.4383, 0.1936, 0.1099]], "relaxed_in": "r²SCAN", "before_relaxation": {"source": "a guess, made by putting other elements into another crystal's structure, and relaxing or resizing it with learned potentials", "space_group": "P-1", "cell": {"a": 6.63, "b": 6.959, "c": 8.154, "alpha": 87.57, "beta": 79.18, "gamma": 75.1}, "sites": [["Pu", "2i", 0.2074, 0.1936, 0.2484], ["S", "2i", 0.0205, 0.7468, 0.1502], ["S", "2i", 0.3868, 0.2557, 0.6409], ["O", "2i", 0.0241, 0.7978, 0.6078], ["O", "2i", 0.0263, 0.278, 0.0127], ["O", "2i", 0.1029, 0.5606, 0.2287], ["O", "2i", 0.1445, 0.8895, 0.1505], ["O", "2i", 0.1999, 0.143, 0.7334], ["O", "2i", 0.3327, 0.3041, 0.4765], ["O", "2i", 0.3737, 0.4205, 0.7417], ["O", "2i", 0.4257, 0.9083, 0.3672], ["O", "2i", 0.4384, 0.1901, 0.1056]]}}, "notes_on_the_results": {"notes": ["The lowest orders that were compared lie within 1 meV per magnetic atom of each other, so in this method the crystal would order only below about 10 K, if at all, unless other pairs of spins couple more strongly.", "Through its 7 O, Pu shares corners with 5 S. Through its 4 O, S1 shares corners with 3 Pu and 1 S (S–O–S 122°). Through its 4 O, S2 shares corners with 2 Pu and 1 S (S–O–S 122°).", "The formation energy is relative to distorted δ-Pu (not its usual form, antiferromagnetic in r²SCAN, unlike the real metal), orthorhombic S₈ and O₂ molecules.", "The magnetic order is undecided, since the lowest states are too close to rank with confidence.", "The band gap is direct, at Γ. The conduction bands are as low at the zone-boundary point k = (0, 0, 0.5), to within 0.01 eV. r²SCAN puts the filled 5f levels of plutonium too high and the empty ones too low, so the real gap may be much wider than r²SCAN's, as it was by 1.5 to 2 eV in our tests of three dioxides. Here k is in the reciprocal axes of the conventional cell."]}, "run_times": {"relaxation_and_ground_state": ["The learned potential PET-OMat, first guess at the structure, which DFT may not use (24 atoms): 13 s on 4 vCPUs (Intel Xeon).", "r²SCAN single point, 40 runs (spin-polarised): from 16 s (24 atoms, 36 k-points, light settings) to 6.0 min (48 atoms, 20 k-points, light settings) on 16 vCPUs, summing to 71 min.", "r²SCAN single point (24 atoms, 36 k-points, light settings): 3.4 min on 4 vCPUs (Intel Xeon).", "r²SCAN relaxation (24 atoms, 36 k-points, spin-polarised, 14 steps): 12 min on 16 vCPUs (Intel Xeon).", "r²SCAN single point with band energies, 3 runs (24 atoms, spin-polarised): from 42 s (18 k-points, bands at 13 k-points) to 3.8 min (120 k-points, bands at 112 k-points) on 16 vCPUs (Intel Xeon), summing to 7.5 min.", "r²SCAN+SOC single point with band energies (24 atoms, 18 k-points, bands at 13 k-points): 13 min on 16 vCPUs (Intel Xeon).", "Together these used 28 vCPU-hours."]}}